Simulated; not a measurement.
{"formula": "SrHf4(AsO4)6", "space_group": "R-3", "property": "surface energy and band edges", "of": {"face": "(0 0 0 1)", "termination": "Hf, with 3 O at 0.11 Å beneath it as cut"}, "method": {"name": "r²SCAN on a slab, with HSE06 for the band edges that are marked so", "program": "dft", "known_error": "In our tests on ten faces, ionisation energies were on average 0.4 eV off in HSE06 and 0.8 in r²SCAN, and up to 1.1 and 1.7 too low (MgO), and seven faces' affinities 0.3 and 0.4 eV off on average, and up to 0.9 and 1.2; the surface energy is untested."}, "notes": ["The band edges are the crystal's own, and leave out the face's states in the gap.", "The cut breaks 8.7 Hf–O (2.01 Å) bonds per nm², for the two new faces together.", "The slab is bare and stoichiometric. A learned potential (PET-OMat) chose its cut and starting positions, from which r²SCAN relaxed it, with its middle held. A reconstruction may have been missed.", "The values leave out spin–orbit coupling.", "The remaining notes are on the crystal's structure and ground state.", "The gap in r²SCAN is typically 20 to 30% too narrow, by our tests."], "caution": "Some of these results are doubtful; see the notes after them.", "structure": {"cell": {"a": 8.931, "c": 23.975}, "sites": [["Sr", "3a", 0, 0, 0], ["Hf", "6c", 0, 0, 0.1466], ["Hf", "6c", 0, 0, 0.3553], ["As", "18f", 0.0058, 0.2863, 0.748], ["O", "18f", 0.0044, 0.8119, 0.1914], ["O", "18f", 0.0148, 0.182, 0.0866], ["O", "18f", 0.0746, 0.2184, 0.4012], ["O", "18f", 0.0819, 0.2162, 0.6963]], "relaxed_in": "r²SCAN", "starting_structure": "a guess, made by putting other elements into another crystal's structure, and relaxing or resizing it with learned potentials", "slab": {"atoms": 105, "thickness_A": 24.0, "surface_cell": {"a": 8.93, "b": 8.93, "gamma": 120.0}}}, "values": {"surface_energy_J_per_m2": 1.03, "ionisation_energy_eV": 8.04, "electron_affinity_eV": 2.77, "ionisation_energy_hse06_eV": 8.86, "electron_affinity_hse06_eV": 2.38, "gap_at_face_eV": 4.87, "empty_surface_states_below_conduction_bottom_eV": 0.4, "tensile_surface_stress_averaged_over_directions_N_per_m": 1.5, "outer_atoms_move_out_from_slab_middle_A": {"Hf": -0.61}}, "ground_state": {"method": "r²SCAN", "program": "dft", "energy_above_hull_meV_per_atom": 0, "magnetic_order": "none"}, "notes_on_the_results": {"notes": ["Relaxing moves O atoms by up to 1.8 Å, so the values are of a face that has rearranged, and may no longer end as it was cut.", "The surface energy isn't converged with thickness: a thinner slab gives 1.13 J/m².", "The surface stress isn't converged with thickness: a thinner slab gives 1.9 N/m."]}, "run_times": {"this_property": ["The learned potential PET-OMat, first guess at the structure, which DFT may not use (35 atoms): 10 s on 4 vCPUs (AMD EPYC).", "The learned potential PET-OMat, screening and relaxations of candidate slabs, 4 runs: from 98 s (at most 128 atoms, 1 face) to 18 min (at most 128 atoms, 9 faces) on 16 vCPUs (AMD EPYC), summing to 34 min.", "r²SCAN relaxation in a fixed cell, 6 runs (4 k-points, cell with vacuum): from 20 s (70 atoms, 6 steps) to 4.2 min (175 atoms, 7 steps) on 16 vCPUs, summing to 11 min.", "r²SCAN single point, 17 runs: from 10 s (35 atoms, 36 k-points) to 17 min (105 atoms, 42 k-points, cell with vacuum) on 16 vCPUs, summing to 49 min.", "r²SCAN single point with band energies, 3 runs (cell with vacuum): from 79 s (105 atoms, 9 k-points, bands at 8 k-points) to 4.3 min (105 atoms, 9 k-points, bands at 17 k-points) on 16 vCPUs, summing to 9.8 min.", "r²SCAN single point with band energies (35 atoms, 16 k-points, bands at 1 k-point): 11 s on 4 vCPUs (Intel Xeon).", "HSE06 single point with band energies (35 atoms, 16 k-points, bands at 2 k-points): 77 s on 16 vCPUs (Intel Xeon).", "HSE06 single point, 3 runs (cell with vacuum): from 2.5 min to 3.7 min (both of those: 70 atoms, 4 k-points) on 16 vCPUs (Intel Xeon), summing to 9.5 min.", "Together these used 30 vCPU-hours.", "These runs were for 5 cuts of its faces together."]}}